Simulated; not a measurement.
{"formula": "FrMnHP3O10", "space_group": "C2", "property": "refractive index and optical absorption", "method": {"name": "r²SCAN+U by independent particles, moved to HSE06's gap, without excitons, local fields, phonons or spin–orbit coupling", "program": "dft", "known_error": "We have no test on magnets, and in our tests on 54 other crystals with direct gaps over 1.2 eV, it missed the refractive index measured below the gap by 3% on average."}, "notes": ["The onsets share the error of HSE06's gap. In our tests on 44 magnetic insulators of 3d metals, HSE06 missed the measured gap, mostly an edge of absorption, by 0.7 eV on average, and was usually too wide.", "The remaining notes are on the crystal's structure and ground state.", "Nearly all the compounds of Fr from which the hull is built are copies of like elements' compounds, so a missing competing phase is likelier than usual.", "In our tests on oxides, the gap in r²SCAN with a U missed measured ones by 0.5 eV on average, and was about as often too wide as too narrow.", "r²SCAN+U can choose the wrong magnetic order, or give one to a crystal that really has none."], "caution": "Some of these results are doubtful; see the notes after them.", "structure": {"cell": {"a": 8.956, "b": 8.748, "c": 6.576, "beta": 113.01}, "sites": [["Fr", "2a", 0, 0, 0], ["Mn", "2b", 0, 0.3339, 0.5], ["H", "2b", 0, 0.7456, 0.5], ["P", "2a", 0, 0.4345, 0], ["P", "4c", 0.1765, 0.6159, 0.39], ["O", "4c", 0.0509, 0.7406, 0.357], ["O", "4c", 0.0648, 0.3478, 0.8571], ["O", "4c", 0.1419, 0.5483, 0.1473], ["O", "4c", 0.1502, 0.1699, 0.5247], ["O", "4c", 0.1637, 0.4855, 0.5363]], "relaxed_in": "r²SCAN+U (U = 1.7 eV on Mn)", "starting_structure": "a guess, made by putting other elements into another crystal's structure, with its cell estimated from like compounds, by learned potentials and a fit to DFT's volumes"}, "values": {"refractive_index_at_long_wavelengths": 1.62, "electronic_permittivity": 2.62, "refractive_index_at_589_nm": 1.64, "refractive_index_at_589_nm_by_polarisation": {"nearly perpendicular to the ab plane": 1.57, "along b": 1.67, "at 6° from a": 1.69}, "birefringence_at_long_wavelengths": 0.094, "birefringence_at_589_nm": 0.118, "abbe_number": 26, "onset_of_direct_absorption_at_1_per_μm_eV": 3.22, "onset_above_band_gap_eV": 0.37, "onset_of_direct_absorption_at_10_per_μm_eV": 6.55, "direct_absorption_at_589_nm_per_μm": 0, "efficiency_of_an_ideal_solar_cell_0.5_μm_thick_by_direct_absorption_percent": 2.3}, "ground_state": {"method": "r²SCAN+U", "program": "dft", "energy_above_hull_meV_per_atom": 0, "magnetic_order": "antiferromagnetic"}, "notes_on_the_results": {"notes": ["Every transition is moved up by 1.66 eV, which makes the least direct gap 3.20 eV, as in HSE06. The band gap in HSE06 is 2.86 eV, and without phonons nothing is absorbed between the two.", "The transition across r²SCAN+U's least direct gap is weak: its Kane energy 2|p|²/m is 0.02 eV, as a mean over polarisations. No transition at that point up to 3.0 eV higher has a mean Kane energy of 1 eV.", "Some polarisation reaches 1 per μm at 3.20 eV, and at 5.71 eV all of them do, a spread of 2.51 eV. The first polarisation lies at 6° from a and the last perpendicular to the ab plane, 84° apart.", "Up to 10 eV, the mean ε₂, smoothed by 0.1 eV, has peaks of 0.54 at 3.8 eV, 0.35 at 5.3 eV and 0.97 at 7.9 eV.", "Sunlight (AM1.5G) offers 2.7 mA/cm² above the band gap of 2.86 eV, of which a film 500 nm thick on a mirror, with no reflection at its front, absorbs 1.0 by direct transitions. With only the radiative loss of a perfect absorber with that gap, a film's efficiency would be 2.3%. With so indirect a gap a real film also absorbs with a phonon's help, as silicon does, and could be far more efficient. That is as uncertain as the absorption near the edge.", "The shift exceeds the gap that it corrects, so the strength of the absorption near the edge is uncertain. Where that absorption is strong, the index is uncertain too, even at long wavelengths. In a magnet one shift for all transitions is crude, and those within an ion's own shell, which colour many such crystals, are missing."]}, "run_times": {"this_property": ["HSE06 single point with band energies (32 atoms, 9 k-points, bands at 5 k-points, spin-polarised): 40 s on 32 vCPUs (Intel Xeon).", "r²SCAN+U single point with independent-particle optics, 2 runs (32 atoms, 96 k-points, spin-polarised): 69 s (1 k-point for the optics, 57 empty bands) and 38 min (110 empty bands, k·p interpolation between the k-points) on 16 vCPUs (Intel Xeon).", "Together these used 11 vCPU-hours."]}}